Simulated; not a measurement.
{"formula": "ScMn2", "space_group": "Cmcm", "property": "magnetocrystalline anisotropy and orbital moments", "method": {"name": "r²SCAN with spin–orbit coupling, in the projected form, by second variation, summed by tetrahedra, without the spins' canting", "program": "dft", "known_error": "On 20 ferromagnetic metals in our tests, given their measured structures and orders, it had the measured easy direction for 16 and the anisotropy constant within a factor of two for 10, but another order can reverse its sign. r²SCAN has no unique form for spins that can tilt. On 60 random magnets with small cells, in the DFT code but with smearing, older PAW data and coarser k-meshes, the spin–orbit part in its multicollinear form, which we trust less, differed from the projected form's by a median of 21%, and had the other sign for 6."}, "notes": ["The remaining notes are on the crystal's structure and ground state.", "A non-collinear magnetic order, of which none was calculated, may be lower.", "r²SCAN can give a metal moments that are too large, or that the real one lacks, and can choose the wrong order.", "r²SCAN's large moments on Mn made several metals' volumes over 5% too large in our tests."], "caution": "The crystal's structure or ground state is in some doubt; see the notes after the results.", "structure": {"cell": {"a": 5.269, "b": 8.97, "c": 8.496}, "sites": [["Sc", "8f", 0, 0.3296, 0.0634], ["Mn", "4a", 0, 0, 0], ["Mn", "4c", 0, 0.8121, 0.25], ["Mn", "8g", 0.2488, 0.5684, 0.25]], "relaxed_in": "r²SCAN", "starting_structure": "a calculated one from the Materials Project"}, "values": {"anisotropy_constant_MJ_per_m3": 0.27, "anisotropy_energy_meV_per_magnetic_atom": 0.042, "easy_axis": "a", "hard_axis": "b", "direction_is_clear_of_the_k_point_error": true, "orbital_moments_μB": {"spins along a": {"Mn1": 0.007, "Mn2": 0.008, "Mn3": 0.008}, "spins along c": {"Mn1": 0.011, "Mn2": 0.008, "Mn3": 0.008}}}, "ground_state": {"method": "r²SCAN", "program": "dft", "energy_above_hull_meV_per_atom": 7, "magnetic_order": "ferrimagnetic"}, "notes_on_the_results": {"notes": ["In the calculated order, spins are opposed in all of the Mn2–Mn3 pairs at 2.55 Å and in all of the Mn1–Mn3 pairs at 2.58 Å. An element's sites are numbered as they come in the structure. The real crystal's pattern can be another.", "Spin–orbit coupling is added to the collinear state by second variation. In r²SCAN the spin moments within atomic spheres are Sc 0.04, Mn1 −3.35, Mn2 −3.38, Mn3 3.34 μB.", "The easiest direction is a. Spins along c cost 0.042 meV per magnetic atom more, and along b, the hardest, 0.090. The barrier between the first two is K = 0.269 MJ/m³, to within about 0.003 from the k-points and how they are summed.", "In meV per magnetic atom, the energy along c less that along a is made of +0.0129 from spin–orbit coupling in second variation with smearing, −0.0011 from removing the smearing and +0.0302 from the dipolar fields between the atoms (without a sample's shape). Half the change in each element's spin–orbit energy is Sc +0.0005, Mn +0.0124. That splits what two elements cause together equally between them, and would add up to the first part if second order were exact.", "Orbital moments are means over a site's atoms, projected on orthogonalised (Löwdin) atomic orbitals, in second variation, and positive where parallel to the atom's spin.", "The dipolar part is summed over the spin density of the run without spin–orbit coupling. It leaves out each atom's field on itself, taking an atom to be all the points that lie nearest to it. With touching spheres as the atoms, it would be +0.0297 meV per magnetic atom, in place of +0.0302.", "In its projected form, r²SCAN sees the spin density only along the direction that is being tested, so a tilt of the spins away from that direction has no exchange field. Symmetry lets the spins cant when they lie along some of these directions. The projected form leaves out the energy of that canting, which can exceed the whole anisotropy, and reverse its sign.", "The finest k-mesh has 1,440 points. The directions' energies are summed on it by tetrahedra, which have no smearing but converge more slowly with the k-mesh. The density, the spin and orbital moments and the elements' shares have a Gaussian smearing of 0.1 eV. The PAW data and the cutoff, of 528 eV, are the defaults of the DFT code.", "The anisotropy is for 0 K, and includes the dipolar energy. We haven't tested the orbital moments against measurements. The anisotropy belongs to the distorted crystal, and can be quite different in space group P6_3/mmc, with which the relaxation began.", "The remaining notes are on the crystal's structure and ground state.", "The crystal's relaxation began in space group P6_3/mmc with 12 atoms in the primitive cell, and didn't keep that symmetry.", "The crystal lies 7 meV per atom above another structure of this formula, one built by analogy with a form of ScFe₂, in space group Fd-3m.", "Its opposed Mn moments are equal, as in an antiferromagnet, and it counts as ferrimagnetic only because no symmetry relates their sites.", "Against the structure on which the magnetic orders were first compared, the lowest one's relaxation strains the crystal by up to 3.5% and shifts atoms by up to 0.16 Å."]}, "run_times": {"this_property": ["r²SCAN single point (12 atoms, 180 k-points, spin-polarised): 21 s on 4 vCPUs (Intel Xeon).", "NumPy and SciPy, dipolar sum over the spin density: 5 s on 4 vCPUs (Intel Xeon).", "r²SCAN single point with force-theorem magnetic anisotropy, continued from the converged state (12 atoms, 180 k-points, 1,440-point k-mesh for the non-self-consistent bands, spin-polarised): 3.4 min on 4 vCPUs (Intel Xeon).", "Together these used 15 vCPU-minutes."]}}